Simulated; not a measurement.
{"material": "amorphous Ge₃₉Si₂₄Te₃₇", "family": "selector and phase-change alloys", "design": {"base": "Te", "second": "Si", "second_percent": 24, "third": "Ge", "third_percent": 39, "fourth": null, "fourth_percent": 0}, "nominal_atomic_percent": {"Ge": 39.0, "Si": 24.0, "Te": 37.0}, "method": "One cell of this glass, which learned potentials quenched from the melt and DFT then relaxed. One cell's values scatter about the glass's. The melts were cooled under a load, which was chosen to bring six trial glasses near their measured densities. So fast a quench leaves more disorder than a real glass has, and the composition may really crystallise or unmix. The cells were relaxed in r²SCAN+rVV10 at one k-point, without spin, first by VASP and then more tightly by our DFT code, which moved this cell's atoms by up to 0.24 Å. The density, the neighbours, the spectrum and HSE06's levels are our DFT code's, of the cells as it left them. The moduli, the formation energy and any dielectric constant are VASP's, of the cells as VASP had left them. A cell counts as relaxed if no force is over 0.15 eV/Å. A learned potential proposes how the ions follow a strain or a field, and directions in which it slides are pinned. That can leave one cell's modulus a fifth too high. The moduli are Voigt's averages, an upper bound. Neighbours are counted within 0.4 Å of the sum of their covalent radii but not across four-membered rings, and their means are over the atoms. The mean bond length averages each kind of bond's median. The formation energy is from the elements' crystals and molecules, whose runs had their own cutoff and k-meshes, with no correction. The electrons' responses are plain r²SCAN's. The spectrum is our DFT code's, of independent electrons on a 2×2×2 mesh, with the empty bands raised by HSE06's shift. Tauc's line is fitted where α is 100,000 to 400,000 per cm. The index is at 1550 nm, from that spectrum alone. The index leaves out the defects' absorption, below the Tauc gap or under 0.25 eV in r²SCAN. A nearly gapless cell's index can be a fifth from the others'. In plain r²SCAN this cell's gap is 0.26 eV at Γ, but 0.12 eV on the spectrum's mesh, so a gap at Γ overstates its band gap.", "check_against_measurements": {"summary": "Against measurements on chalcogenide films and glasses, this method's mean error, and its root-mean-square error in a change, were: density 3% low and 4% (32 cases, and 1 with no value); Young's modulus 14% low and 20% (32 cases); index 7% high and 11% (18 cases); dielectric constant κ 4% high and 24% (8 cases, and 2 with no value); Tauc gap 22% low and 29% (27 cases). Over amorphous materials of all sorts, they were 1% high and 2% for 50 bond lengths, and 1% high and 13% for 53 coordination numbers. Between like materials the Tauc gap did no better than predicting no change. There were too few cases to judge dielectric constant κ. No formation energy or thermal conductivity was compared. The check didn't have our DFT code's relaxation, spectra and levels, so the errors with those are untested.", "properties": {"density": {"bar": "met", "least_change_taken_as_resolved": "10%"}, "Young's modulus": {"bar": "missed, with an error in a change of 20%, against a bar of 13% and 44% for predicting no change", "least_change_taken_as_resolved": "22%"}, "refractive index": {"bar": "missed, with an error in a change of 11%, against a bar of 3.5% and 22% for predicting no change", "least_change_taken_as_resolved": "13%"}, "mean bond length": {"bar": "missed, with an error in a change of 2.7% among films, against a bar of 2% and 22% for predicting no change", "least_change_taken_as_resolved": "4%"}, "mean coordination number": {"bar": "missed, with an error in a change of 13% (15% among films), against a bar of 10% and 69% for predicting no change", "least_change_taken_as_resolved": "17%"}}, "failed": {"Tauc gap, between like materials": "an error in a change of 29%, against a bar of 9% and 24% for predicting no change"}}, "atoms_in_the_cell": {"Ge": 39, "Si": 24, "Te": 37}, "density_g_per_cm3": 4.814, "youngs_modulus_gpa": null, "mean_coordination": 3.24, "mean_bond_length_angstrom": 2.521, "formation_energy_ev_per_atom": 0.083, "refractive_index": 4.076, "tauc_gap_ev": 0.739, "bulk_modulus_gpa": null, "shear_modulus_gpa": null, "hse06_gap_between_levels_at_gamma_ev": 0.376, "failures": ["It gave no response to a field. As VASP had left it, its gap in r²SCAN is under 0.25 eV, which is too narrow for a finite field."], "structure_from_the_learned_potential": {"cubic_cell_side_angstrom": 14.236, "positions_angstrom": {"Ge": [[9.845, 4.854, 10.243], [3.241, 3.438, 3.407], [11.38, 4.178, 5.768], [1.304, 8.591, 9.7], [9.56, 1.221, 1.655], [0.392, 11.827, 11.839], [3.209, 4.849, 1.318], [1.152, 12.822, 1.265], [6.193, 13.754, 1.544], [7.817, 9.186, 0.978], [10.155, 13.722, 5.198], [8.981, 1.316, 4.055], [2.25, 11.567, 13.581], [6.284, 3.56, 0.719], [0.272, 0.492, 4.355], [4.118, 3.345, 13.848], [9.086, 3.273, 5.524], [1.193, 11.363, 3.282], [10.012, 2.473, 9.411], [13.467, 3.019, 0.268], [9.382, 11.754, 3.872], [12.235, 5.003, 3.633], [9.394, 12.624, 9.174], [8.383, 2.085, 7.602], [11.461, 14.019, 12.566], [8.667, 10.013, 12.973], [11.636, 1.28, 0.303], [6.553, 1.075, 3.522], [12.426, 0.1, 5.837], [0.09, 11.387, 6.563], [4.875, 6.666, 1.948], [6.01, 5.81, 5.946], [13.799, 14.139, 11.75], [8.705, 13.884, 7.165], [0.765, 1.778, 12.976], [13.034, 13.026, 7.866], [9.692, 9.523, 2.725], [12.373, 8.119, 6.048], [7.204, 8.866, 9.945]], "Si": [[3.767, 8.701, 1.338], [1.312, 6.286, 0.938], [12.59, 10.706, 11.077], [12.658, 2.359, 6.642], [13.783, 0.436, 9.44], [7.391, 11.317, 9.763], [6.216, 5.774, 11.581], [6.53, 3.338, 8.587], [1.143, 3.04, 10.958], [7.216, 6.833, 1.169], [12.912, 7.359, 3.693], [5.813, 3.352, 3.134], [7.373, 4.563, 4.438], [6.641, 12.951, 6.467], [4.553, 4.119, 11.641], [7.414, 5.293, 13.606], [7.504, 5.212, 9.646], [0.99, 7.273, 3.11], [12.358, 2.227, 8.931], [4.545, 6.942, 4.383], [11.548, 11.525, 9.018], [2.367, 9.232, 3.152], [8.498, 5.972, 2.964], [2.909, 1.253, 13.901]], "Te": [[5.566, 2.051, 10.54], [1.929, 1.276, 9.313], [10.625, 9.952, 7.268], [9.345, 0.387, 11.01], [2.482, 5.132, 10.691], [5.167, 0.572, 5.672], [10.35, 4.619, 1.901], [3.981, 9.278, 5.104], [0.859, 2.555, 6.093], [12.844, 13.586, 1.657], [13.101, 8.292, 10.856], [5.503, 10.501, 1.11], [4.554, 4.095, 7.207], [5.369, 12.137, 8.496], [2.744, 0.538, 2.085], [0.573, 8.826, 6.983], [9.35, 8.173, 11.265], [1.792, 11.26, 9.725], [9.584, 4.248, 12.816], [8.856, 12.819, 1.473], [13.503, 5.57, 13.844], [9.182, 7.772, 4.582], [14.041, 3.182, 2.854], [13.049, 10.958, 4.295], [5.153, 8.063, 11.404], [7.491, 1.382, 14.215], [3.721, 13.571, 12.522], [13.14, 4.077, 10.447], [11.086, 11.333, 13.105], [11.925, 8.565, 1.652], [7.038, 11.107, 4.815], [2.311, 5.741, 4.787], [2.095, 8.234, 13.715], [11.775, 6.021, 7.532], [7.523, 7.094, 7.879], [2.15, 12.597, 5.438], [6.864, 11.749, 12.177]]}}, "structure_relaxed_by_dft": {"cubic_cell_side_angstrom": 14.158, "positions_angstrom": {"Ge": [[9.831, 4.91, 10.185], [3.227, 3.373, 3.398], [11.299, 4.175, 5.669], [1.304, 8.458, 9.74], [9.56, 1.399, 1.662], [0.334, 11.757, 11.747], [3.19, 4.792, 1.317], [1.059, 12.752, 1.276], [6.214, 13.644, 1.572], [7.791, 9.172, 0.965], [10.133, 13.686, 5.181], [8.942, 1.355, 4.043], [2.14, 11.456, 13.519], [6.275, 3.55, 0.743], [0.349, 0.494, 4.41], [4.111, 3.268, 13.794], [9.02, 3.306, 5.489], [1.107, 11.287, 3.301], [9.998, 2.51, 9.353], [13.445, 3.017, 0.25], [9.341, 11.759, 3.836], [12.195, 4.913, 3.504], [9.333, 12.646, 9.142], [8.372, 2.082, 7.542], [11.396, 14.001, 12.518], [8.684, 9.975, 12.892], [11.64, 1.288, 0.344], [6.54, 1.052, 3.537], [12.409, 0.08, 5.831], [0.156, 11.211, 6.706], [4.823, 6.658, 1.904], [5.931, 5.839, 5.935], [13.716, 14.082, 11.712], [8.646, 13.82, 7.11], [0.814, 1.743, 12.926], [12.934, 12.918, 7.859], [9.66, 9.513, 2.685], [12.168, 8.197, 5.878], [7.2, 8.754, 9.847]], "Si": [[3.717, 8.688, 1.277], [1.297, 6.217, 0.916], [12.455, 10.658, 10.991], [12.564, 2.38, 6.591], [13.719, 0.42, 9.392], [7.449, 11.191, 9.611], [6.18, 5.718, 11.513], [6.489, 3.267, 8.528], [1.21, 2.943, 10.878], [7.166, 6.834, 1.164], [12.831, 7.265, 3.617], [5.77, 3.314, 3.137], [7.284, 4.564, 4.438], [6.574, 12.891, 6.417], [4.581, 4.01, 11.592], [7.368, 5.284, 13.527], [7.477, 5.103, 9.608], [0.977, 7.215, 3.062], [12.329, 2.231, 8.875], [4.501, 6.963, 4.337], [11.395, 11.467, 8.97], [2.322, 9.198, 3.093], [8.419, 5.967, 2.978], [2.941, 1.151, 13.85]], "Te": [[5.537, 1.926, 10.442], [1.986, 1.114, 9.287], [10.201, 9.994, 7.361], [9.294, 0.502, 10.977], [2.537, 5.032, 10.589], [5.132, 0.653, 5.699], [10.235, 4.681, 1.792], [3.906, 9.291, 5.06], [0.816, 2.662, 6.074], [12.727, 13.553, 1.854], [13.006, 8.239, 10.933], [5.474, 10.474, 1.085], [4.489, 4.12, 7.221], [5.345, 11.951, 8.415], [2.889, 0.353, 2.097], [0.495, 8.615, 7.034], [9.342, 8.074, 11.232], [1.847, 11.113, 9.701], [9.466, 4.138, 12.694], [8.954, 12.863, 1.453], [13.365, 5.574, 13.783], [9.156, 7.779, 4.557], [14.055, 3.117, 2.801], [12.913, 10.921, 4.42], [5.05, 7.954, 11.194], [7.485, 1.384, 14.138], [3.721, 13.414, 12.426], [13.188, 4.096, 10.32], [11.081, 11.336, 13.098], [11.913, 8.596, 1.604], [6.892, 11.228, 4.552], [2.293, 5.734, 4.762], [2.029, 8.19, 13.599], [11.612, 6.05, 7.413], [7.617, 6.955, 7.802], [2.124, 12.474, 5.477], [6.825, 11.608, 12.035]]}}, "structure_as_vasp_had_left_it": {"cubic_cell_side_angstrom": 14.17, "positions_angstrom": {"Ge": [[9.769, 4.866, 10.141], [3.226, 3.353, 3.389], [11.263, 4.188, 5.722], [1.326, 8.455, 9.802], [9.618, 1.463, 1.681], [0.342, 11.781, 11.766], [3.175, 4.79, 1.316], [1.071, 12.759, 1.292], [6.275, 13.668, 1.472], [7.761, 9.181, 0.933], [10.157, 13.686, 5.175], [8.965, 1.351, 4.047], [2.155, 11.464, 13.538], [6.298, 3.566, 0.714], [0.37, 0.54, 4.423], [4.122, 3.272, 13.8], [8.991, 3.297, 5.508], [1.105, 11.299, 3.33], [9.967, 2.45, 9.393], [13.506, 3.042, 0.297], [9.359, 11.769, 3.81], [12.174, 4.929, 3.554], [9.329, 12.581, 9.103], [8.354, 2.054, 7.556], [11.434, 14.012, 12.565], [8.721, 9.91, 12.857], [11.689, 1.332, 0.352], [6.571, 1.026, 3.484], [12.433, 0.09, 5.839], [0.203, 11.235, 6.767], [4.797, 6.664, 1.904], [5.888, 5.796, 5.916], [13.744, 14.114, 11.747], [8.652, 13.806, 7.094], [0.843, 1.756, 12.958], [12.954, 12.946, 7.883], [9.634, 9.514, 2.667], [12.293, 8.161, 5.927], [7.162, 8.763, 9.811]], "Si": [[3.695, 8.706, 1.297], [1.284, 6.236, 0.928], [12.476, 10.672, 11.007], [12.54, 2.389, 6.637], [13.73, 0.434, 9.425], [7.389, 11.198, 9.619], [6.173, 5.729, 11.515], [6.459, 3.252, 8.523], [1.204, 2.96, 10.901], [7.138, 6.849, 1.167], [12.823, 7.286, 3.617], [5.779, 3.286, 3.1], [7.258, 4.538, 4.426], [6.58, 12.88, 6.388], [4.57, 4.027, 11.595], [7.379, 5.323, 13.527], [7.423, 5.111, 9.582], [0.968, 7.227, 3.082], [12.31, 2.224, 8.919], [4.474, 6.958, 4.336], [11.433, 11.449, 8.962], [2.313, 9.205, 3.122], [8.381, 5.964, 2.98], [2.973, 1.139, 13.856]], "Te": [[5.532, 1.933, 10.465], [1.983, 1.142, 9.288], [10.387, 9.933, 7.264], [9.321, 0.39, 10.972], [2.524, 5.056, 10.599], [5.151, 0.633, 5.644], [10.22, 4.672, 1.827], [3.917, 9.294, 5.078], [0.776, 2.725, 6.126], [12.76, 13.591, 1.867], [13.022, 8.249, 10.975], [5.438, 10.499, 1.077], [4.447, 4.066, 7.207], [5.315, 11.988, 8.389], [2.934, 0.337, 2.09], [0.559, 8.612, 7.063], [9.362, 8.077, 11.073], [1.868, 11.112, 9.724], [9.587, 4.351, 12.732], [9.006, 12.899, 1.433], [13.353, 5.59, 13.833], [9.159, 7.766, 4.546], [14.075, 3.153, 2.878], [12.933, 10.914, 4.482], [5.045, 7.971, 11.219], [7.583, 1.441, 14.117], [3.735, 13.418, 12.414], [13.163, 4.087, 10.375], [11.079, 11.343, 13.088], [11.93, 8.655, 1.624], [6.92, 11.19, 4.553], [2.269, 5.732, 4.77], [1.998, 8.226, 13.632], [11.553, 6.091, 7.46], [7.537, 6.956, 7.763], [2.145, 12.502, 5.494], [6.837, 11.588, 12.047]]}}, "notes_on_the_results": {"why_null": "Values of youngs_modulus_gpa, bulk_modulus_gpa and shear_modulus_gpa that aren't known to be sound are left out."}, "run_times": ["melt and quench on a learned NEP in LAMMPS, and an anneal on PET-MAD-S 1.6, 6 runs (100 atoms): 1,316 to 1,914 s each on 4 vCPUs (AMD EPYC).", "r²SCAN+rVV10 relaxation in our DFT code, 6 runs (100 atoms): 47 to 188 s each on 8 vCPUs (AMD EPYC, Intel Xeon).", "r²SCAN optical spectrum and HSE06 levels in our DFT code, 6 runs (100 atoms): 121 to 165 s each on 16 vCPUs (AMD EPYC)."]}